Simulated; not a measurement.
{"material": "amorphous SiO₂/largely crystalline HfO₂ with an oxide layer of 75% Ti and 25% Sr", "family": "dipole layers between amorphous silica and largely crystalline hafnia", "design": {"dopant": "Ti", "codopant": "Sr", "share": 25}, "added_cations_1e14_per_cm2": {"Sr": 1.81, "Ti": 5.44}, "method": "Learned potentials made this structure. NEP89 quenched the two films, and PET-MAD relaxed them, and then, with every mass set to 25 u, melted the middle of the stack at 5000 K, held it at 3200 K for 4.5 ps, cooled it to 1400 K in 9 ps and then to 100 K, and relaxed it. r²SCAN at 500 eV (PAW, Γ point, dipole correction) then relaxed it for up to 12 steps, towards 0.12 eV/Å. Atoms tagged 0 stayed where the potentials put them, and those tagged 2 moved as one body. The undoped stacks' and crystalline oxides' values were calculated beforehand in the DFT code, with the same PAW files. A threshold shift is the vacuum step of a blank, which is the same stack with a layer of HfO₂, less this stack's.", "check_against_measurements": "This method missed its check: for six elements, differences between mean shifts were 0.32 V off, where 0.25 was allowed and predicting no change gives 0.44. That supports a large change's direction, and not its size. The other quantities are unchecked. Measured with Sr alone, in other stacks: the most negative of five caps of unknown dose (Kirsch et al., Applied Physics Letters, 2008), whose shifts were 0.25 to 0.6 V in size (Sivasubramani et al., VLSI Symposium 2007). Measured with Ti alone, in other stacks: about +0.25 V for 1 nm of its oxide (Maeng et al., Applied Physics Letters 96, 082905, 2010).", "limits": "There is no silicon channel, gate metal or fixed charge, and the layer was put at the interface by hand. The potentials have no explicit long-range electrostatics. PET-MAD's energies favour large dipoles more than r²SCAN's do, so it probably exaggerates differences between layers. The slab's free faces can set its gap. The melt's height is fixed by an assumed volume for each oxide, which the added thickness mostly repeats.", "note": "This is one small glass. Its step scatters from glass to glass by 0.6 to 1.2 V, depending on the layer, so only the mean of many is a prediction. A state's shares are as the DFT code divides it among the atoms, and another division would give other shares.", "zero_of_the_shifts": "The blank only adds HfO₂ to HfO₂, which should shift nothing, yet its vacuum step lies 0.26 ± 0.05 V from that of the stack with no layer, for an unknown cause. So the zero of these shifts is unsure by about that much, and those from the blank were mostly more negative than the measured ones.", "threshold_shift_of_all_cells_V": {"mean": -0.443, "standard_error": 0.079, "cells": 128, "mean_from_the_stack_with_no_layer": -0.178}, "r2SCAN": {"vacuum_step_hafnia_less_silica_eV": -0.986, "slab_gap_eV": 3.297, "highest_filled_state_shares": {"O": 0.94, "Si": 0.04, "Hf": 0.0, "Sr": 0.01, "Ti": 0.0}, "lowest_empty_state_shares": {"O": 0.22, "Si": 0.0, "Hf": 0.06, "Sr": 0.0, "Ti": 0.72}, "threshold_shift_V": -0.674, "largest_force_left_eV_per_angstrom": 0.177, "dopants": {"Sr": {"effective_coordination_number": 6.21, "oxygen_bond_angstrom": 2.618, "share_of_its_oxygens_on_Si": 0.57, "share_of_its_oxygens_on_Hf": 0.43}, "Ti": {"effective_coordination_number": 4.28, "oxygen_bond_angstrom": 1.864, "share_of_its_oxygens_on_Si": 0.25, "share_of_its_oxygens_on_Hf": 0.71}}, "Si_O_Si_bridges": 42, "oxygens_on_one_Si": 12, "O_O_bonds": 0}, "structure_from_the_learned_potentials": {"cell_angstrom": [10.5, 10.5, 29.0], "elements": "O O O O O O Si O O O O Si O Si O O O O O O Si Si O O O Si O O Si Si O O Si O O O Si Si O O O Si O Si O Si O O O O O Si Si Si O O Si Si O Si O Si O Si O O O Si O O O Si O Hf Hf O O Hf O Hf Hf O O Hf O O Hf O O O O O Hf Hf Hf O O O O O O Hf O Hf O O O Hf O Hf O Hf Hf Hf O O Hf O O O O O O Hf O O O O O O O O Hf O O O Hf Hf O O Hf Hf O O O Sr O O Ti Ti Ti Ti Sr Ti O O O O O O O Ti O O O O", "tags": "0111001010010010101010111001010000101100101101000110011100100100110111011222112211222222211111112221222212221112211111212111122211211221212221111111111111111111111111", "positions_angstrom": [[5.513, 0.102, 5.572], [9.761, 0.754, 9.983], [7.781, 10.014, 18.024], [6.521, 6.668, 9.955], [1.048, 9.253, 6.335], [4.401, 6.578, 8.46], [4.292, 3.591, 9.691], [0.268, 1.223, 5.531], [4.509, 6.649, 15.395], [9.171, 1.807, 7.517], [7.974, 6.078, 5.402], [3.245, 1.22, 11.238], [6.774, 4.021, 6.381], [9.333, 6.546, 8.144], [8.086, 0.605, 12.013], [2.059, 8.61, 8.649], [7.838, 8.521, 11.155], [5.366, 3.629, 8.462], [9.193, 6.652, 9.768], [2.837, 3.448, 9.022], [5.34, 7.545, 9.32], [8.251, 4.642, 6.181], [5.566, 1.57, 14.625], [7.99, 5.857, 11.964], [2.84, 10.191, 10.716], [6.03, 10.327, 8.586], [4.247, 4.987, 6.418], [6.448, 0.095, 10.088], [10.263, 1.562, 8.669], [2.826, 8.634, 10.136], [8.074, 7.434, 7.589], [4.642, 2.486, 6.163], [9.298, 1.867, 5.897], [9.106, 3.44, 5.459], [9.929, 2.529, 12.028], [2.879, 0.58, 6.071], [7.065, 9.94, 11.43], [10.154, 9.574, 13.839], [4.71, 0.629, 8.045], [7.489, 8.835, 5.476], [1.891, 2.091, 10.979], [4.408, 0.924, 6.455], [2.284, 7.239, 10.861], [1.547, 3.329, 9.985], [7.22, 0.104, 7.532], [8.978, 3.177, 15.071], [5.75, 8.758, 8.349], [9.016, 5.047, 7.57], [2.831, 7.26, 6.515], [0.224, 3.057, 9.146], [10.46, 10.333, 12.423], [1.318, 0.357, 6.451], [1.547, 7.996, 7.241], [2.748, 5.719, 11.321], [8.79, 3.837, 16.512], [4.081, 4.924, 10.691], [7.268, 7.373, 6.156], [4.265, 6.544, 6.838], [6.029, 9.924, 12.636], [5.257, 3.793, 6.85], [1.049, 0.831, 7.988], [7.307, 5.209, 13.349], [5.643, 7.14, 6.196], [7.098, 10.354, 5.92], [4.456, 2.199, 10.558], [4.415, 8.303, 10.384], [0.276, 7.023, 7.524], [9.665, 1.046, 11.619], [6.073, 4.17, 13.144], [1.472, 4.756, 10.8], [8.124, 0.929, 5.259], [7.906, 6.94, 10.75], [4.167, 2.611, 18.243], [0.416, 1.83, 23.311], [0.416, 7.085, 23.309], [5.669, 2.983, 23.732], [6.824, 7.322, 16.993], [7.121, 0.297, 14.147], [9.17, 8.235, 23.734], [9.167, 9.67, 22.205], [0.618, 0.715, 19.603], [9.289, 9.819, 20.094], [2.161, 8.233, 23.735], [7.416, 7.086, 23.314], [7.416, 0.581, 21.724], [3.915, 0.581, 21.722], [2.166, 4.419, 22.212], [5.667, 8.234, 23.741], [9.167, 5.792, 23.682], [2.223, 1.948, 19.717], [5.935, 4.262, 20.165], [3.289, 10.273, 17.834], [5.078, 6.334, 17.269], [3.066, 5.42, 15.009], [7.688, 0.756, 19.534], [8.976, 7.053, 19.347], [7.42, 3.307, 21.918], [3.916, 5.832, 21.727], [0.419, 5.824, 21.729], [6.344, 9.41, 15.354], [0.418, 3.298, 21.92], [3.916, 7.083, 23.313], [5.663, 0.543, 23.679], [2.165, 9.668, 22.204], [3.697, 1.337, 12.775], [0.416, 8.548, 21.911], [2.169, 5.79, 23.684], [5.668, 4.423, 22.208], [9.224, 8.012, 16.229], [3.909, 0.722, 19.505], [7.521, 2.421, 18.288], [5.666, 9.671, 22.21], [9.17, 4.421, 22.211], [7.363, 5.777, 19.55], [0.464, 9.936, 18.039], [9.07, 4.569, 19.934], [2.306, 3.6, 18.371], [5.791, 1.509, 19.785], [2.164, 2.98, 23.74], [2.477, 1.506, 15.756], [3.917, 3.306, 21.923], [2.099, 4.667, 20.029], [2.103, 7.389, 19.757], [4.095, 7.731, 20.01], [0.112, 2.949, 14.903], [9.165, 0.54, 23.678], [3.917, 8.554, 21.925], [0.416, 0.574, 21.726], [2.081, 8.512, 16.158], [0.604, 2.178, 17.738], [7.415, 5.833, 21.73], [0.57, 7.421, 17.833], [9.265, 8.727, 18.221], [9.167, 2.982, 23.737], [5.664, 5.792, 23.682], [3.652, 3.611, 14.529], [7.417, 1.837, 23.307], [0.549, 6.118, 19.519], [7.415, 8.555, 21.923], [2.165, 0.538, 23.676], [3.915, 1.833, 23.308], [9.437, 3.347, 18.297], [2.253, 9.869, 20.098], [5.674, 6.77, 19.457], [0.192, 10.484, 15.07], [0.236, 4.529, 12.938], [7.141, 6.52, 14.292], [8.551, 9.304, 14.052], [0.822, 1.496, 15.883], [7.469, 7.939, 15.431], [2.127, 8.763, 18.022], [5.856, 3.158, 18.721], [3.912, 10.102, 15.386], [0.573, 7.514, 15.765], [8.552, 4.33, 13.973], [2.705, 5.642, 12.926], [9.44, 1.839, 19.724], [5.153, 9.491, 20.07], [6.439, 4.833, 17.86], [1.12, 5.871, 15.294], [8.28, 1.764, 14.841], [4.801, 2.736, 13.551], [3.362, 4.964, 17.12], [0.357, 8.122, 14.002], [3.849, 7.777, 17.998], [0.513, 4.699, 18.098]]}, "structure_after_r2SCAN": {"cell_angstrom": [10.5, 10.5, 29.0], "elements": "O O O O O O Si O O O O Si O Si O O O O O O Si Si O O O Si O O Si Si O O Si O O O Si Si O O O Si O Si O Si O O O O O Si Si Si O O Si Si O Si O Si O Si O O O Si O O O Si O Hf Hf O O Hf O Hf Hf O O Hf O O Hf O O O O O Hf Hf Hf O O O O O O Hf O Hf O O O Hf O Hf O Hf Hf Hf O O Hf O O O O O O Hf O O O O O O O O Hf O O O Hf Hf O O Hf Hf O O O Sr O O Ti Ti Ti Ti Sr Ti O O O O O O O Ti O O O O", "tags": "0111001010010010101010111001010000101100101101000110011100100100110111011222112211222222211111112221222212221112211111212111122211211221212221111111111111111111111111", "positions_angstrom": [[5.513, 0.102, 5.572], [9.739, 0.771, 9.968], [7.719, 9.715, 17.881], [6.529, 6.712, 9.973], [1.048, 9.253, 6.335], [4.401, 6.578, 8.46], [4.282, 3.636, 9.702], [0.268, 1.223, 5.531], [4.435, 6.351, 15.268], [9.171, 1.807, 7.517], [7.974, 6.078, 5.402], [3.173, 1.18, 11.247], [6.774, 4.021, 6.381], [9.333, 6.546, 8.144], [8.08, 0.675, 11.989], [2.059, 8.61, 8.649], [7.91, 8.581, 11.108], [5.366, 3.629, 8.462], [9.216, 6.671, 9.758], [2.837, 3.448, 9.022], [5.329, 7.554, 9.327], [8.251, 4.642, 6.181], [5.606, 1.724, 14.364], [8.05, 5.91, 11.935], [2.798, 10.187, 10.658], [6.03, 10.327, 8.586], [4.247, 4.987, 6.418], [6.434, 0.123, 10.086], [10.263, 1.562, 8.669], [2.806, 8.626, 10.124], [8.074, 7.434, 7.589], [4.642, 2.486, 6.163], [9.298, 1.867, 5.897], [9.106, 3.44, 5.459], [9.917, 2.603, 11.963], [2.879, 0.58, 6.071], [7.104, 9.977, 11.411], [10.249, 9.648, 13.795], [4.71, 0.629, 8.045], [7.489, 8.835, 5.476], [1.856, 2.075, 10.944], [4.408, 0.924, 6.455], [2.238, 7.254, 10.841], [1.53, 3.332, 9.97], [7.22, 0.104, 7.532], [8.841, 3.265, 15.057], [5.75, 8.758, 8.349], [9.016, 5.047, 7.57], [2.831, 7.26, 6.515], [0.224, 3.063, 9.108], [10.472, 10.394, 12.357], [1.318, 0.357, 6.451], [1.547, 7.996, 7.241], [2.69, 5.735, 11.293], [8.617, 3.855, 16.514], [4.046, 4.986, 10.659], [7.268, 7.373, 6.156], [4.265, 6.544, 6.838], [6.084, 9.888, 12.618], [5.257, 3.793, 6.85], [1.049, 0.831, 7.988], [7.198, 5.306, 13.252], [5.643, 7.14, 6.196], [7.098, 10.354, 5.92], [4.422, 2.313, 10.727], [4.392, 8.303, 10.385], [0.276, 7.023, 7.524], [9.656, 1.107, 11.591], [5.992, 4.292, 12.898], [1.433, 4.769, 10.742], [8.124, 0.929, 5.259], [7.934, 6.998, 10.727], [4.105, 2.347, 18.153], [0.311, 1.553, 23.184], [0.312, 6.808, 23.182], [5.564, 2.706, 23.605], [6.665, 7.175, 16.861], [7.099, 0.32, 14.148], [9.065, 7.957, 23.607], [9.062, 9.393, 22.078], [0.451, 0.429, 19.482], [9.174, 9.528, 19.974], [2.056, 7.955, 23.608], [7.311, 6.809, 23.187], [7.311, 0.304, 21.597], [3.811, 0.303, 21.595], [2.062, 4.142, 22.085], [5.562, 7.957, 23.614], [9.062, 5.515, 23.555], [2.055, 1.657, 19.451], [5.859, 3.994, 20.051], [3.21, 10.08, 17.658], [4.967, 6.09, 17.152], [2.951, 5.198, 14.916], [7.564, 0.455, 19.397], [8.896, 6.748, 19.206], [7.315, 3.03, 21.79], [3.811, 5.555, 21.6], [0.314, 5.546, 21.602], [6.245, 9.47, 15.318], [0.313, 3.02, 21.793], [3.811, 6.806, 23.186], [5.558, 0.266, 23.552], [2.06, 9.39, 22.077], [3.613, 1.166, 12.773], [0.311, 8.27, 21.784], [2.064, 5.513, 23.556], [5.563, 4.146, 22.081], [9.126, 7.83, 16.112], [3.806, 0.462, 19.386], [7.401, 2.104, 18.107], [5.561, 9.394, 22.083], [9.065, 4.144, 22.084], [7.253, 5.527, 19.45], [0.373, 9.615, 17.965], [8.955, 4.294, 19.844], [2.208, 3.272, 18.117], [5.695, 1.24, 19.676], [2.059, 2.702, 23.613], [2.309, 2.082, 16.082], [3.812, 3.028, 21.796], [2.009, 4.356, 19.862], [1.984, 7.086, 19.714], [3.958, 7.448, 19.902], [-0.02, 3.126, 14.82], [9.06, 0.263, 23.551], [3.812, 8.277, 21.798], [0.311, 0.296, 21.599], [2.007, 8.378, 16.004], [0.198, 1.781, 17.577], [7.31, 5.556, 21.603], [0.536, 7.125, 17.66], [9.2, 8.429, 18.129], [9.062, 2.705, 23.61], [5.56, 5.515, 23.555], [3.587, 3.5, 14.154], [7.312, 1.56, 23.18], [0.512, 5.788, 19.383], [7.311, 8.277, 21.796], [2.06, 0.261, 23.549], [3.81, 1.556, 23.181], [9.254, 3.087, 18.227], [2.168, 9.612, 19.964], [5.567, 6.52, 19.348], [0.609, 10.57, 14.864], [0.006, 4.736, 12.803], [7.003, 6.65, 14.133], [8.662, 9.53, 14.164], [0.67, 1.674, 15.754], [7.33, 7.95, 15.418], [2.068, 8.556, 17.833], [5.775, 2.897, 18.604], [3.651, 10.447, 15.244], [0.484, 7.362, 15.645], [8.361, 4.387, 13.965], [2.583, 5.64, 12.878], [9.271, 1.567, 19.678], [5.033, 9.223, 19.93], [6.31, 4.598, 17.75], [0.999, 5.745, 15.111], [8.305, 1.771, 14.879], [4.81, 2.755, 13.186], [3.275, 4.719, 16.977], [0.306, 8.132, 13.914], [3.703, 7.497, 17.889], [0.422, 4.346, 17.951]]}, "run_times": ["melt and quench of 2 cells with the learned potential PET-MAD, 64 runs (166 atoms): 2,059 to 6,243 s each on 4 vCPUs (AMD EPYC, Intel Xeon).", "r²SCAN relaxation, 128 runs (166 atoms): 95 to 902 s each on 16 vCPUs (AMD EPYC, Intel Xeon).", "HSE06 single point, 4 runs (166 atoms): 474 to 616 s each on 16 vCPUs (AMD EPYC)."]}